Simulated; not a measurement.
{"formula": "CaFeF5", "space_group": "P2_1/c", "property": "Bader charges", "method": {"name": "r²SCAN+U (U = 2.5 eV on Fe), with Bader's analysis of the density", "program": "our DFT code", "known_error": "In our tests on over 100 crystals, our DFT code's and VASP's mean charges of an element differed by 0.01 e in the median, and by about 0.3 e at most, in perchlorates, where our DFT code's match a calculation with all the electrons."}, "notes": ["A Bader charge is not an oxidation state: in a salt it's usually smaller, and in an alloy it also counts how the atoms share the space.", "Our own script averages the atoms' charges, and gives any maximum of the density on a bond between two like atoms of a non-metal or metalloid to those atoms.", "The remaining notes are on the crystal's structure and ground state.", "In our tests on five chlorides and bromides, the gap in r²SCAN with a U was up to 1.5 eV too narrow. We have tested no fluoride, whose gap may be several eV too narrow.", "r²SCAN+U can choose the wrong magnetic order, or give one to a crystal that really has none."], "values": {"mean_charges_e": {"Ca": 1.71, "Fe": 2.16, "F": -0.77}, "mean_basin_volumes_Å3": {"Ca": 11.8, "Fe": 7.2, "F": 15.9}}, "structure": {"cell": {"a": 5.494, "b": 10.118, "c": 7.601, "beta": 109.79}, "sites": [["Ca", "4e", 0.0308, 0.02, 0.2549], ["Fe", "4e", 0.3934, 0.2457, 0.6], ["F", "4e", 0.104, 0.1196, 0.5551], ["F", "4e", 0.1434, 0.1117, 0.0037], ["F", "4e", 0.3254, 0.64, 0.3615], ["F", "4e", 0.3467, 0.2023, 0.3371], ["F", "4e", 0.3867, 0.6004, 0.8089]], "relaxed_in": "r²SCAN+U (U = 2.5 eV on Fe)", "starting_structure": "a measured one from the Crystallography Open Database"}, "ground_state": {"method": "r²SCAN+U", "program": "our DFT code", "energy_above_hull_meV_per_atom": 15, "magnetic_order": "antiferromagnetic"}, "run_times": {"this_property": ["Our DFT code, r²SCAN+U single point with Bader charges (28 atoms, 108 k-points, spin-polarised): 94 s on 16 vCPUs (AMD EPYC)."]}}